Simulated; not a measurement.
{"formula": "MgTiRhGa", "space_group": "F-43m", "property": "refractive index and optical absorption", "method": {"name": "r²SCAN by independent particles, moved to HSE06's gap, without excitons, local fields, phonons or spin–orbit coupling", "program": "dft", "known_error": "In our tests on 54 crystals with direct gaps over 1.2 eV, it missed the refractive index measured below the gap by 3% on average, while Abbe numbers were about a quarter too high, and absorption near the edge was often only half the measured."}, "notes": ["The onsets share the error of HSE06's gap. In our tests on 13 compounds of Ru, Rh or Os without moments, to which it gave under 2.3 eV, HSE06's gap was always wider than the measured one, by 0.35 eV on average.", "The remaining notes are on the crystal's structure and ground state.", "In an intermetallic compound, boride, carbide or silicide of a transition metal, the gap in r²SCAN can be too wide as well as too narrow."], "caution": "Some of these results are doubtful; see the notes after them.", "structure": {"cell": {"a": 6.202}, "sites": [["Mg", "4a", 0, 0, 0], ["Ti", "4c", 0.25, 0.25, 0.25], ["Rh", "4b", 0.5, 0.5, 0.5], ["Ga", "4d", 0.75, 0.75, 0.75]], "relaxed_in": "r²SCAN", "starting_structure": "a calculated one from the Open Quantum Materials Database"}, "values": {"refractive_index_at_long_wavelengths": 4.45, "electronic_permittivity": 19.8, "refractive_index_at_589_nm": 7.78, "abbe_number": null, "onset_of_direct_absorption_at_1_per_μm_eV": 1.86, "onset_above_band_gap_eV": 0.73, "onset_of_direct_absorption_at_10_per_μm_eV": 1.94, "direct_absorption_at_589_nm_per_μm": 50, "efficiency_of_an_ideal_solar_cell_0.5_μm_thick_by_direct_absorption_percent": 13.6}, "ground_state": {"method": "r²SCAN", "program": "dft", "energy_above_hull_meV_per_atom": 65, "magnetic_order": "none"}, "notes_on_the_results": {"notes": ["Every transition is moved up by 0.35 eV, which makes the least direct gap 1.82 eV, as in HSE06. The band gap in HSE06 is 1.13 eV, and without phonons nothing is absorbed between the two.", "The transition across r²SCAN's least direct gap, at L, is weak: its Kane energy 2|p|²/m is 0.13 eV, as a mean over polarisations. That is summed over the 2 transitions within about 0.03 eV of the lowest. The first transition at that point whose mean Kane energy is 1 eV or more lies 0.20 eV higher.", "Up to 9 eV, the mean ε₂, smoothed, has peaks of 50 at 2.3 eV, 31 at 4.1 eV, 14 at 5.4 eV and 7.2 at 7.8 eV.", "Light of 589 nm lies above the direct gap, so the index there is the real part of a complex one, which we haven't tested and which can change fast with the wavelength. The index doesn't rise from 656 nm to 486, where it is 6.74 and 4.52, so it has no Abbe number.", "Sunlight (AM1.5G) offers 43.5 mA/cm² above the band gap of 1.13 eV, of which a film 500 nm thick on a mirror, with no reflection at its front, absorbs 18.2 by direct transitions. With only the radiative loss of a perfect absorber with that gap, a film's efficiency would be 13.6%. With so indirect a gap a real film also absorbs with a phonon's help, as silicon does, and could be far more efficient."]}, "run_times": {"this_property": ["HSE06 single point with band energies (4 atoms, 6×6×6 k-mesh, bands at 1 k-point): 14 s on 16 vCPUs (AMD EPYC).", "r²SCAN single point with independent-particle optics, 2 runs (4 atoms, 8×8×8 k-mesh): 8 s (1 k-point for the optics, 17 empty bands) and 19 s (24 empty bands) on 4 vCPUs (AMD EPYC).", "Together these used 5.5 vCPU-minutes."]}}